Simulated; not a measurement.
{"formula": "Zr2SeS3", "space_group": "C2/m", "property": "point defect", "of": {"defect": "Cl on S's site", "site": ["S", "4i", 0.3677, 0, 0.0549]}, "method": {"name": "r²SCAN+rVV10 supercell at one k-point, searched from several starting structures in PBEsol, corrected for its size, and set against HSE06's band edges", "program": "VASP 6.6.1, with our DFT code for the band edges and the permittivity, and pydefect 0.10.1 for the correction"}, "notes": ["Only the nearest neighbours are listed, so longer bonds may be left out."], "caution": "Some of these results are doubtful; see the notes after them.", "values": {"host_band_gap_eV": 1.34, "stable_charges": [1, 0], "transition_levels": [{"charges": "+1/0", "above_valence_band_eV": 1.33, "below_conduction_band_eV": 0.01, "kind": "shallow donor"}], "formation_energy_with_fermi_level_at_valence_band_top_eV": {"+1": -1.07, "0": 0.26}, "formation_energy_with_fermi_level_in_mid_gap_eV": -0.4, "growth_for_these_energies": {"favours_the_defect": "most", "chemical_potentials_from_elements_at_0_K_eV": {"Cl": -2.0, "S": -1.3}, "in_equilibrium_with": ["the phases into which the crystal would decompose, in its place", "solid ZrS₂ from the Materials Project", "solid ZrCl₄ from the Materials Project", "solid Zr₅S₈ (structure by analogy)"]}}, "structure": {"cell": {"a": 16.075, "b": 3.707, "c": 12.832, "beta": 130.54}, "sites": [["Zr", "4i", 0.2457, 0, 0.1206], ["Zr", "4i", 0.2528, 0, 0.626], ["Se", "4i", 0.1209, 0, 0.6865], ["S", "4i", 0.1314, 0, 0.1949], ["S", "4i", 0.3677, 0, 0.0549], ["S", "4i", 0.3662, 0, 0.5518]], "relaxed_in": "r²SCAN+rVV10", "starting_structure": "a calculated one from the Alexandria database"}, "ground_state": {"method": "r²SCAN+rVV10", "program": "our DFT code", "energy_above_hull_meV_per_atom": 10, "magnetic_order": "none"}, "notes_on_the_results": {"notes": ["Charges from +1 to −1 were calculated, in a supercell of 48 atoms whose images lie 9.8 Å apart. There, at one mean-value k-point, away from Γ, VASP relaxed twelve defect structures with PBEsol, and then, with r²SCAN+rVV10, the best at each charge that the defect held. A relaxation stops, often at its first step in the second functional, once it is predicted to gain under 4 meV more in the first or 8 meV in the second, and that gain is counted. One that runs out of steps may have up to 50 meV left. The size correction (after Kumagai and Oba) uses a static permittivity of 5 to 46 by axis. Of three sites it is on the one that is lowest at a charge of +1, by 0.00 and 0.02 eV in PBEsol. Its other charges were started only there, and on another site its levels may differ.", "Aligned by the mean electrostatic potential, HSE06's valence-band top lies 0.24 eV below r²SCAN+rVV10's, and its conduction-band bottom 0.18 eV above r²SCAN+rVV10's, whose gap is 0.92 eV with the supercell's settings. Unless it is said below, a deep level stays put while those edges move, so its depth changes by that edge's shift.", "The level (+1/0) is shallow: no deeper state of its electron was found by a search that began in PBEsol, and a hydrogen-like model with a calculated band mass of 0.51 free-electron masses binds it by roughly 0.014 eV.", "At a charge of +1, it has 3 Zr at 2.71 to 2.75 Å, where S had 3 Zr at 2.55 to 2.59 Å.", "These energies put the crystal 10 meV per atom above its competing phases of other formulas, which is within the functional's error, so it is taken as level with them, which narrows the chemical potentials' range or fixes them.", "At a charge of −1 the extra electrons spread widely from each of the search's usual starting structures that settled in PBEsol, whose conduction band lies too low. So four distorted starting structures were relaxed again at a k-point where that band lies 0.28 eV higher. None gave a settled structure with those electrons localised in the gap. A DX centre isn't ruled out.", "Cl₂ is taken as no richer than at 1000 K and 1 bar, and all else is at 0 K. With the Fermi level less than 1.07 eV above the valence-band top its energy is below zero, so it would form until it had pushed the Fermi level back.", "The remaining notes are on the crystal's structure and ground state.", "At its size, the gap in r²SCAN+rVV10 is typically 20 to 40% too narrow, by our tests, and can be under half the real one."], "on_the_method": {"known_error": "Twenty donors' levels were 0.15 eV from measured ones on average, but the seven deeper than 0.1 eV were 0.4 off and the worst 1.4; formation energies were 0.5 eV off for Schottky and Frenkel pairs, nearly all in halides, and a like calculation of neutral oxygen vacancies was 0.8 eV off."}}, "run_times": {"this_property": ["Our DFT code, r²SCAN single point, 2 runs (12 atoms): 14 s (36 k-points) and 24 s (135 k-points) on 4 vCPUs (AMD EPYC).", "Our DFT code, r²SCAN single point with band energies, 2 runs (12 atoms, 80 k-points): 9 s (bands at 69 k-points) and 15 s (bands at 157 k-points) on 16 vCPUs (AMD EPYC).", "Our DFT code, HSE06 single point with band energies (12 atoms, 60 k-points, bands at 4 k-points): 2.8 min on 16 vCPUs (AMD EPYC).", "Our DFT code, r²SCAN single point with band energies (12 atoms, 81 k-points, bands at 4 k-points): 12 s on 4 vCPUs (AMD EPYC).", "Our DFT code, r²SCAN DFPT Γ-point phonons, permittivity and Born charges with their ground state (12 atoms, 80 k-points, 320-point k-mesh for the density and further k-points of its own for the field's response): 2.5 min on 16 vCPUs (AMD EPYC).", "pydefect, finite-size charge corrections, 11 runs: 2 to 3 s each on 4 vCPUs (AMD EPYC), summing to 31 s.", "Its runs, timed or not, include those on the perfect crystal, and any on an element, but not those behind its hull of competing phases."]}}